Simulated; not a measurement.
{"formula": "Na3Sr2F7", "space_group": "I4/mmm", "property": "relaxed structure and formation energy", "method": {"name": "r²SCAN", "program": "dft", "known_error": "On oxides and halides in our tests, it missed measured formation enthalpies by 0.07 eV per atom and volumes by 1% on average. Its competing phases and elements may have used any of our builds. Put on one zero, their energies agreed within 0.13 meV per atom in nine of ten, but about one magnetic run in fifty ended in another state."}, "notes": ["The hull is built from a list of measured and predicted phases of these elements, in the same method. Most of those were relaxed by a learned potential and then loosely by DFT, which in a few left the potential's cell as it was.", "A label such as Na1 counts that element's sites, in the structure's order.", "The formation energy is relative to bcc Na, fcc Sr (ferromagnetic in r²SCAN, unlike the real metal; the moments lower that metal by about 8 meV per Sr atom) and F₂ molecules.", "Our list of phases has no other structure of this formula, so none was compared.", "The gap of a halide in r²SCAN is typically 25 to 35% too narrow, by our tests."], "values": {"formation_energy_eV_per_atom": -3.247, "energy_above_hull_meV_per_atom": 349, "cohesive_energy_eV_per_atom": 4.33, "band_gap_eV": 4.85, "gap_is_direct": false, "least_direct_gap_eV": 4.91, "density_g_per_cm3": 2.66, "volume_Å3_per_atom": 19.64, "magnetic_order": "none", "dimensions_of_bonding": 3, "is_polar": false, "nearest_neighbours_Å": {"Na–F": 2.08, "Sr–F": 2.3}, "neighbours": {"Na1": "12 F (8 at 3.27 and 4 at 3.32 Å) [NaF₁₂ cuboctahedron]", "Na2": "5 F (1 at 2.08 and 4 at 2.88 Å) [distorted NaF₅ square pyramid; 4 more F at 3.39 Å]", "Sr": "6 F (1 at 2.30, 4 at 2.35 and 1 at 2.37 Å) [SrF₆ octahedron]", "F1": "2 Sr at 2.37 Å (180° apart) and 4 Na at 3.32 Å", "F2": "1 Na at 2.08 Å and 1 Sr at 2.30 Å", "F3": "2 Sr at 2.35 Å (176° apart) and 4 Na (2 at 2.88 and 2 at 3.27 Å)"}, "shortest_distances_of_other_pairs_Å": {"Na–Sr": 3.68, "Na–Na": 3.96}, "lowest_mixture_of_other_formulas": [{"formula": "NaF", "space_group": "Fm-3m", "share_of_atoms": 0.5, "formation_energy_eV_per_atom": -2.951, "structure_is_from": "the Materials Project"}, {"formula": "SrF2", "space_group": "Fm-3m", "share_of_atoms": 0.5, "formation_energy_eV_per_atom": -4.24, "structure_is_from": "the Materials Project"}], "energy_above_that_mixture_meV_per_atom": 349}, "structure": {"cell": {"a": 4.691, "c": 21.413}, "sites": [["Na", "2a", 0, 0, 0], ["Na", "4e", 0, 0, 0.1848], ["Sr", "4e", 0, 0, 0.3894], ["F", "2b", 0, 0, 0.5], ["F", "4e", 0, 0, 0.282], ["F", "8g", 0, 0.5, 0.1064]], "relaxed_in": "r²SCAN", "before_relaxation": {"source": "a guess, made by putting other elements into a known structure and scaling its cell", "space_group": "I4/mmm", "cell": {"a": 4.338, "c": 21.728}, "sites": [["Na", "2a", 0, 0, 0], ["Na", "4e", 0, 0, 0.1875], ["Sr", "4e", 0, 0, 0.3988], ["F", "2b", 0, 0, 0.5], ["F", "4e", 0, 0, 0.299], ["F", "8g", 0, 0.5, 0.0992]]}}, "notes_on_the_results": {"notes": ["DFT reaches this structure both by itself and after a learned potential has taken the relaxation's first steps. No distortion of lower symmetry was looked for, except any that an order of spins or orbitals brings, so the crystal may be unstable against one.", "Through its 12 F, Na1 shares faces with 6 Na and 8 Sr, and corners with 12 Na. Through its 5 F, Na2 shares a face with 1 Na, edges with 4 Sr, and corners with 8 Na (Na–F–Na 109 to 171°) and 1 Sr. Through its 6 F, Sr shares faces with 4 Na, edges with 4 Na, and corners with 1 Na and 5 Sr (Sr–F–Sr 176 to 180°).", "No moments survive from a start with parallel spins.", "The band gap is indirect, from the zone-boundary point k = (0.5, 0.5, 0) to Γ. The least direct gap lies at Γ. Here k is in the reciprocal axes of the conventional cell."]}, "run_times": {"relaxation_and_ground_state": ["The learned potential PET-MAD, first guess at the structure, which DFT may not use (12 atoms): 15 s on 4 vCPUs (AMD EPYC).", "r²SCAN single point, 2 runs (12 atoms, spin-polarised): 8 s (75 k-points) and 13 s (64 k-points) on 4 vCPUs.", "r²SCAN relaxation, 3 runs (12 atoms): from 5 s (25 k-points, 2 steps) to 16 s (49 k-points, 8 steps) on 4 vCPUs, summing to 36 s.", "r²SCAN relaxation (12 atoms, 243 k-points, 2 steps): 8 s on 16 vCPUs (Intel Xeon).", "r²SCAN single point with band energies, 2 runs (12 atoms, 75 k-points): 10 s (bands at 50 k-points) and 11 s (bands at 17 k-points) on 4 vCPUs.", "Together these used 8.3 vCPU-minutes."]}}